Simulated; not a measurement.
{"formula": "Hg2ZnSe3", "space_group": "Cc", "property": "Seebeck coefficient against doping and temperature", "of": {"carriers": "electrons"}, "method": {"name": "Boltzmann equation at a constant relaxation time, on r²SCAN's bands with spin–orbit coupling and without rVV10", "program": "The DFT code and BoltzTraP2 26.3.1", "known_error": "In our tests on six undoped semimetals at 300 K, it had the wrong sign in four, and missed the measured coefficients by 9 to 177 μV/K. In later tests with the DFT code on ScAs and WSi₂, whose bands overlap by over 1 eV, it had the right signs, and missed their small coefficients by up to 7 μV/K. In our tests on 18 doped crystals with gaps under 1 eV in r²SCAN, it missed 76 measured coefficients by 24 μV/K in the median, and nine in ten by under 100."}, "notes": ["BoltzTraP2 interpolated the bands from 275 k-points that symmetry leaves distinct, and misses further points near the edges by about 2 meV.", "The undoped values hang on the gap, and the coefficient above all on the assumption that electrons and holes have the same relaxation time.", "Each mass is that of one parabolic band with as many electrons and the same conductivity or Seebeck coefficient. Those are of the electrons alone, and count the undoped crystal's own among them.", "The values without an axis are for grains of all orientations side by side. In so low a symmetry the axes are the conductivity's principal ones, which are found anew at each doping and temperature.", "While one sign of carrier conducts, the coefficient depends on how the relaxation time changes with energy, and not on its length. The second set of values has scattering in proportion to the density of states, which in doped crystals missed measurements by more, nearly always falling short, and sometimes had the wrong sign.", "Doping only moves the Fermi level in the static crystal's bands, which is crude at 10²¹ per cm³. Phonon drag and polarons are left out, and whether the crystal can be so doped or so heated isn't calculated."], "caution": "Some of these results are doubtful; see the notes after them.", "structure": {"cell": {"a": 7.29, "b": 12.711, "c": 7.276, "beta": 109.05}, "sites": [["Hg", "4a", 0, 0.0847, 0], ["Hg", "4a", 0.0058, 0.2569, 0.5009], ["Zn", "4a", 0.0007, 0.4203, -0.0008], ["Se", "4a", 0.1147, 0.4287, 0.3566], ["Se", "4a", 0.1213, 0.2623, 0.8863], ["Se", "4a", 0.1468, 0.0852, 0.3861]], "relaxed_in": "r²SCAN+rVV10", "starting_structure": "a calculated one from the Alexandria database"}, "values": {"net_doping_per_cm3": [1e+18, 1e+19, 1e+20, 1e+21], "seebeck_coefficient_microvolt_per_K": {"300 K": [-71, -40, null, null], "600 K": [-84, -77, null, null], "900 K": [-76, -94, null, null]}, "seebeck_coefficient_with_scattering_by_density_of_states_microvolt_per_K": {"300 K": [6, -2, null, null], "600 K": [-5, -1, null, null], "900 K": [-12, -5, null, null]}, "seebeck_coefficient_by_axis_microvolt_per_K": {"best conducting": {"300 K": [-70, -39, null, null], "600 K": [-79, -76, null, null], "900 K": [-72, -92, null, null]}, "second": {"300 K": [-69, -41, null, null], "600 K": [-89, -78, null, null], "900 K": [-83, -97, null, null]}, "third": {"300 K": [-74, -40, null, null], "600 K": [-83, -77, null, null], "900 K": [-74, -94, null, null]}}, "conductivity_over_relaxation_time_1e18_per_ohm_m_s": {"300 K": [0.68, 3.1, null, null], "600 K": [1.2, 3.0, null, null], "900 K": [2.2, 3.2, null, null]}, "conductivity_over_relaxation_time_by_axis_1e18_per_ohm_m_s": {"best conducting": {"300 K": [0.74, 3.2, null, null], "600 K": [1.3, 3.1, null, null], "900 K": [2.3, 3.3, null, null]}, "second": {"300 K": [0.66, 3.1, null, null], "600 K": [1.2, 3.0, null, null], "900 K": [2.2, 3.2, null, null]}, "third": {"300 K": [0.65, 3.0, null, null], "600 K": [1.1, 2.9, null, null], "900 K": [2.1, 3.1, null, null]}}, "undoped_seebeck_coefficient_microvolt_per_K": {"300 K": -73, "600 K": -75, "900 K": -71}, "undoped_seebeck_coefficient_with_scattering_by_density_of_states_microvolt_per_K": {"300 K": -21, "600 K": -9, "900 K": -13}, "undoped_seebeck_coefficient_by_axis_microvolt_per_K": {"best conducting": {"300 K": -71, "600 K": -70, "900 K": -67}, "second": {"300 K": -72, "600 K": -81, "900 K": -79}, "third": {"300 K": -76, "600 K": -73, "900 K": -69}}, "undoped_conductivity_over_relaxation_time_1e18_per_ohm_m_s": {"300 K": 0.38, "600 K": 1.1, "900 K": 2.1}, "undoped_conductivity_over_relaxation_time_by_axis_1e18_per_ohm_m_s": {"best conducting": {"300 K": 0.42, "600 K": 1.1, "900 K": 2.2}, "second": {"300 K": 0.37, "600 K": 1.0, "900 K": 2.1}, "third": {"300 K": 0.36, "600 K": 1.0, "900 K": 2.0}}, "undoped_carriers_of_each_sign_per_cm3": {"300 K": 4.2e+17, "600 K": 2.2e+18, "900 K": 6.1e+18}, "fermi_level_above_the_conduction_band_bottom_eV": {"300 K": [0.14, 0.35, null, null], "600 K": [0.18, 0.33, null, null], "900 K": [0.24, 0.33, null, null]}, "conductivity_mass_in_electron_masses": {"300 K": [0.043, 0.091, null, null], "600 K": [0.066, 0.096, null, null], "900 K": [0.092, 0.11, null, null]}, "seebeck_mass_in_electron_masses": {"300 K": [0.026, 0.062, null, null], "600 K": [0.041, 0.063, null, null], "900 K": [0.059, 0.069, null, null]}, "highest_power_factor_over_relaxation_time_1e10_W_per_m_K2_s": {"300 K": 0.5, "600 K": 1.8, "900 K": 3.7}, "doping_at_that_power_factor_per_cm3": {"300 K": 1e+19, "600 K": 2e+19, "900 K": 3e+19}, "seebeck_coefficient_at_that_power_factor_microvolt_per_K": {"300 K": -41, "600 K": -66, "900 K": -76}, "gap_of_these_bands_eV": 0.01}, "ground_state": {"method": "r²SCAN+rVV10", "program": "dft", "energy_above_hull_meV_per_atom": 23, "magnetic_order": "none"}, "notes_on_the_results": {"notes": ["The undoped crystal's own electrons and holes change the coefficient by 10 μV/K or more up to 10¹⁸ per cm³ at 600 K and up to 10¹⁹ at 900 K, and the second set's often at heavier doping and lower temperature too. Those values hang on the gap, and on giving electrons and holes the same relaxation time. r²SCAN usually makes a gap too narrow. HSE06 gives these bands a gap of 0.47 eV.", "The bands have next to no gap or overlap, against a gap of 0.08 eV without spin–orbit coupling. A narrow gap or an overlap can change much with the method, and these results with it.", "Within 0.3 eV of their bottom, the conduction bands have minima at Γ (one valley).", "If the real crystal has a gap, even HSE06 may leave it too narrow or closed, since the structure was relaxed without one, which can move the bonds that set it.", "A null Seebeck coefficient at one doping is where the Fermi level would lie over 0.5 eV beyond the gap, which wasn't calculated.", "The highest power factor is sought among the dopings of 10¹⁷ to 10²¹ per cm³ that give the coefficient the carriers' own sign, and leave the Fermi level within 0.5 eV of the gap. At 900 K it is still rising at one of those limits. At 300, 600 and 900 K its coefficient is under 100 μV/K in size, so the carriers' own conduction of heat would leave a poor thermoelectric.", "The remaining notes are on the crystal's structure and ground state.", "The ground state's bands, in r²SCAN+rVV10, touch or overlap only slightly, and that functional can close a real gap."]}, "run_times": {"this_property": ["r²SCAN single point (12 atoms, 36 k-points): 20 s on 4 vCPUs (AMD EPYC).", "r²SCAN single point (12 atoms, 288 k-points): 24 s on 16 vCPUs (AMD EPYC).", "r²SCAN single point with band energies, 2 runs (12 atoms, 160 k-points): 17 s (bands at 5 k-points) and 43 s (bands at 241 k-points) on 16 vCPUs (AMD EPYC).", "r²SCAN+SOC single point with band energies, 4 runs (12 atoms, 192 k-points): from 63 s (bands at 5 k-points) to 2.4 min (bands at 127 k-points) on 16 vCPUs (AMD EPYC), summing to 6.9 min.", "BoltzTraP2, band interpolation and Boltzmann transport (12 atoms, 12 bands, 275 irreducible k-points): 19 s on 4 vCPUs (AMD EPYC).", "BoltzTraP2, band interpolation and search for valleys (12 atoms, 12 bands, 275 irreducible k-points): 13 s on 4 vCPUs (AMD EPYC).", "Together these used 2.3 vCPU-hours."]}}